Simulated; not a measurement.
{"fragment": "AlH(CH3)2", "formula": "AlC2H7", "covered_by": "(Cp)*, 6 in the cell, or 3.7 a nm²", "abbreviations": {"Cp": "cyclopentadienyl, C5H5"}, "face": "NiAl(110)", "about": "Part of a network of reactions for the thermal atomic layer deposition of NiAl on itself. The slab was cut from the crystal at rev-vdW-DF2's lattice (a = 2.881 Å), and is 6.2 Å thick, with its lowest 50% of atoms held and Al and Ni outermost. In rev-vdW-DF2 it had the lowest surface energy of 8 endings of 5 low-index faces that aren't polar, each in its smallest cell, at chemical potentials midway between those of the film's equilibria with its two neighbouring solids. In rev-vdW-DF2's tests of this slab with Cl, CO and an adatom, a finer k-mesh than the energies' moved an energy of adsorption by up to 0.02 eV (1.2%), a wider cell (where the site was the same) by 0.01 eV (1.1%), and more held layers by 0.04 eV (2.9%), where the percentages are of those energies' mean size.", "method": "Plane-wave PAW DFT in our DFT code. rev-vdW-DF2 made the structures and vibrations, from starts that learned potentials proposed, and r²SCAN+rVV10, optB88-vdW and RPBE are single points on those structures. optB88-vdW is close kin to rev-vdW-DF2, so their agreement shows little. RPBE has no dispersion, so it binds large fragments too weakly, to the slab and to each other. A star marks what is adsorbed. Energies are electronic, with no zero-point energy unless they say so. PET-MAD ran with D3 dispersion. The slab is Al56Ni56, with its lowest 56 atoms held, in a cell of 1.64 nm² by 27.5 Å, with a dipole correction. Its k-mesh is 2×2 shifted for structures and 3×3 for energies, which are extrapolated from a Gaussian smearing of 0.2 eV. Each energy had a search for lower electronic states. rev-vdW-DF2's also tested for a magnet, and the other methods have spin only where it found one. In a bond or a structure the slab's atoms are marked (s) and the layer's (l), and z is from the slab's highest atom under the layer alone. Atoms count as bonded within 1.22 times the sum of their covalent radii plus 0.1 Å, and hollows of different stacking aren't told apart. Wavenumbers are with the slab held still, so by the reduced mass the stretch of a bond to one of its atoms is too low, by up to about half where that atom is much the lighter. The layer is held still too, so the stretch of a heavy atom's bond to one of its light atoms can be several times too low. The layer's copies are spectators, and whatever the equation names is added to them. Every structure has that same count, which stay whole on the slab but are arranged anew, and its energy is taken against the layer alone, as its own search arranged it, which needn't be the lowest way. What is added can squeeze the spectators into the rest of a small cell, which can cost more than on a wide face at this coverage. Only a metal atom that is added, bare or in a complex, may bond to spectators, and not if one of its ligands is their like. Any other bond to one counts as another species, and so as another step. Whether such a layer would form, or last at a process's temperature, isn't tested here.", "the_layer_alone_in_rev-vdW-DF2": {"copies_by_their_bonds": {"C to 1 Al (×2); C to 1 Ni": 3, "C to 1 Al; C to 1 Ni": 2, "C to 1 Al (×2); C to 1 Al and 1 Ni": 1}}, "known_errors": ["Against 9 binding energies of H, O and small molecules on Ru, Rh and Ir, derived from measurements, the mean absolute error was 0.33 eV (29% of the mean size) in rev-vdW-DF2, 0.49 (43%) in r²SCAN+rVV10, 0.33 (29%) in optB88-vdW and 0.29 (25%) in RPBE. In rev-vdW-DF2, all of them were too strong. RPBE's error is mostly that of NH₃ and two alkanes, which it binds too weakly or not at all. In rev-vdW-DF2, 7 differences between them of over 0.2 eV (0.61 on average) were 25% off, and 100% had the right sign. So rev-vdW-DF2 missed our pass mark (0.2 eV and 25%, with differences under 50% off and 85% right in sign). Trends between faces are barely tested. No measured case had a halogen, a precursor or a large ligand, or was on Mo or a compound.", "In all 26 whole reactions that were checked against tabulated enthalpies (of metal halides, carbonyls and RuO₄), all four methods put the way from the gaseous precursor to the film too far uphill, by a mean 1.6 to 1.9 eV a molecule (47% to 57% of the mean size). Their spread doesn't show this error, and how it's shared among the steps is unknown.", "That check is of clean faces. Among spectators only two values were checked, water's binding among O on Ru and CO's barrier to burning among O on Rh (with 0.44 of a layer, against the measured 0.5), and the mean absolute error was 0.18 eV (20% of the mean size) in rev-vdW-DF2, 0.33 (37%) in r²SCAN+rVV10, 0.18 (21%) in optB88-vdW and 0.27 (30%) in RPBE. These are too few for a pass.", "A lower arrangement may exist. A fragment that is no step's reactant has seldom had such a start.", "Of 161 random states and tops on covered faces, a search twice as long from another seed found one lower by over 0.1 eV for 29 (18%), by 1.12 eV at most, and only a higher one for 25. It found one for 1 of the 2 that had none.", "In 14 random cases with no spin in the narrower cells, VASP's r²SCAN+rVV10 gave the saddles' heights over their two ends within 0.008 eV of this program's on average (1.0% of their mean size), and 0.04 eV at worst."], "search": "The learned potential PET-MAD relaxed 56 starts, and then 32 changes to the lowest. The starts brought the free molecule down onto the layer or into a hole in it, or took its poses from the clean face, so a lower form may lie behind a barrier. Some were set aside, as a spectator rose out of contact with the slab (16 starts); it broke up (1 start). Another learned potential relaxed the lowest again. DFT relaxed 4 of the proposed structures. The given state is from one that was taken from the path of a step.", "reaction": "AlH(CH3)2(g) → AlH(CH3)2*", "its_energy_eV": {"covered": {"rev-vdW-DF2": -1.3, "r²SCAN+rVV10": -1.49, "optB88-vdW": -1.34, "RPBE": -0.27, "range": "1.22 eV, 111% of their mean size (0.19 eV without RPBE)", "signs": "agree"}, "clean": {"rev-vdW-DF2": -1.78, "r²SCAN+rVV10": -2.09, "optB88-vdW": -1.72, "RPBE": -1.06}}, "rise_from_the_clean_face_eV": {"rev-vdW-DF2": 0.48, "r²SCAN+rVV10": 0.59, "optB88-vdW": 0.38, "RPBE": 0.8, "range": "0.42 eV, 75% of their mean size (0.21 eV without RPBE)", "signs": "agree"}, "in_rev-vdW-DF2": {"bonded": "Al to 2 Al and 2 Ni; H to 1 Ni", "bonded_on_the_clean_face": "Al to 2 Al and 2 Ni; H to 1 Ni", "bonds_to_the_slab_Å": {"Al1–Ni(s)": [2.51, 2.55], "Al1–Al(s)": [2.85, 3.0], "H10–Ni(s)": [1.54]}, "own_bonds_Å": {"Al1–C2": 2.01, "Al1–C6": 1.98, "Al1–H10": 1.89}, "bader_charge_e": 0.15, "bader_charges_e": {"Al1": 2.06, "C2": -0.68, "C6": -0.69}, "work_function_eV": {"the_layer_alone": 3.99, "with_it": 4.23}, "wavenumbers_cm-1": "90 136 140 169 177 210 224 264 274 474 544 564 587 628 631 707 894 1158 1169 1392 1401 1408 1422 1683 2911 2916 2976 2979 3015 3021", "to_the_nearest_spectators_Å": ["H7–H(l) 2.11", "H5–H(l) 2.16", "H7–H(l) 2.27"], "structure_Å": "Al1 0.00 0.00 1.91; C2 0.96 -1.32 3.08; H3 1.65 -0.76 3.74; H4 0.18 -1.73 3.75; H5 1.51 -2.17 2.67; C6 -0.89 1.18 3.22; H7 -1.36 2.10 2.84; H8 -0.11 1.49 3.94; H9 -1.65 0.64 3.80; H10 1.25 1.29 1.33; Al(s) 1.14 -1.60 -0.15; Al(s) -1.21 1.85 -0.13; Ni(s) -1.12 -0.65 -0.25; Ni(s) 1.14 0.95 -0.17; H(l) -3.30 1.43 2.34; H(l) 3.41 -2.00 1.65; H(l) 0.08 3.78 2.31"}, "notes": ["Some of the clean face's values are from a cell of another width."], "run_times": ["a search for a fragment's layers with the learned potential PET-MAD (212 atoms): 7,617 s on 16 vCPUs (AMD EPYC).", "anneals by molecular dynamics, and relaxations with a learned potential, and not DFT (172 atoms): 111 s on one shared H100.", "relaxations with a learned potential, and not DFT, 2 runs (172 to 182 atoms): 2 to 4 s each on one shared H100.", "rev-vdW-DF2 relaxation of a slab in our DFT code, 9 runs (172 to 182 atoms): 114 to 1,267 s each on 16 vCPUs (AMD EPYC, Intel Xeon).", "rev-vdW-DF2 single point on a slab in our DFT code, with a search for lower electronic states, 4 runs (172 to 182 atoms): 61 to 1,606 s each on 16 vCPUs (AMD EPYC, Intel Xeon).", "a search for a fragment's poses with the learned potential PET-MAD (122 atoms): 1,419 s on 16 vCPUs (AMD EPYC).", "a search for a fragment's poses among spectators with the learned potential PET-MAD (182 atoms): 2,811 s on 16 vCPUs (AMD EPYC).", "a run of our DFT code that needed more memory, 2 runs (172 to 182 atoms): 1,159 to 1,799 s each on 16 vCPUs (Intel Xeon).", "rev-vdW-DF2 single point on a slab in our DFT code, with a search for lower electronic states, 2 runs (172 to 182 atoms): 336 to 760 s each on 32 vCPUs (Intel Xeon).", "r²SCAN+rVV10 single point on a slab in our DFT code, with a search for lower electronic states, 4 runs (172 to 182 atoms): 277 to 791 s each on 16 vCPUs (AMD EPYC, Intel Xeon).", "optB88-vdW single point on a slab in our DFT code, with a search for lower electronic states, 4 runs (172 to 182 atoms): 95 to 153 s each on 16 vCPUs (AMD EPYC, Intel Xeon).", "RPBE single point on a slab in our DFT code, with a search for lower electronic states, 4 runs (172 to 182 atoms): 63 to 302 s each on 16 vCPUs (AMD EPYC, Intel Xeon).", "rev-vdW-DF2 force constants of an adsorbate by finite differences in our DFT code, 2 runs (182 atoms): 1,086 to 1,336 s each on 16 vCPUs (AMD EPYC, Intel Xeon).", "rev-vdW-DF2 relaxation with a molecule's height held in our DFT code, with the learned potential PET-MAD choosing the steps, 2 runs (182 atoms): 736 to 773 s each on 16 vCPUs (AMD EPYC, Intel Xeon)."]}